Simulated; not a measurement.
{"subject": "A step of wet etching: the Si–F bond of Si(OH)₃–F, attacked in water by OH⁻, with 2 further water molecules", "context": "The molecule can be a dissolved product of etching. The etchant is met in TMAH, KOH and ammonia baths. Clusters and etchants are crossed systematically, so this needn't be a workable etch, and one step's rate isn't a film's etch rate.", "cluster_smiles": "O[Si:1](O)(O)[F:2]", "etchant_smiles": "[OH-:3]", "numbered_atoms": "1 is the centre, 2 leaves it, and 3 or an atom like it attacks. Protons on N, O, S and halogens are free to move, so the names are of the starting forms.", "total_charge": -1, "method": {"search": "A learned potential (OrbMol-v2), with a correction for the solvent that we fitted to DFT, searched at random for the complexes, intermediates and saddles, with protons passing directly or by way of the other molecules. It kept only paths on which the named etchant breaks the named bond, though a water may bind the centre too, and which leave the cluster's other bonds whole. So an attack by another of the molecules, on another bond or on a capping group may be faster. Most of that search ran on a quicker network that we taught to copy the potential, which then refined the lowest. All structures are closed shells, so no path by way of radicals, or of the solid's own electrons and holes, was searched.", "structures_and_vibrations": "B3LYP-D4 in PySCF, in a C-PCM continuum of water with SMD's radii (but at least 2 Å for metals), then converged the lowest candidates, followed each saddle downhill to both its ends by relaxations in short steps, and gave the vibrations, by differences of its forces. Its basis is def2-SVP on H to F, and def2-TZVP on heavier atoms without the main groups' f functions, with diffuse functions on N, chalcogens and halogens. Every structure, vibration and energy here is from DFT or beyond. ", "energies": "Final energies are single points by PySCF, in the def2-TZVPD basis with density fitting, in SMD's continuum of water at 25 °C, with SMD18's radii for Br and I and at least 2 Å for each metal. Elements past Kr have def2's scalar-relativistic core potentials, and there is no other relativity, no spin–orbit coupling and no counterpoise correction. The second continuum is C-PCM, with 1.2 times the van der Waals radii (1.32 Å for H, and at least 2.4 Å for metals) and no surface tensions. The values in a vacuum are on the same structures. There most ions with two or more negative charges don't bind their last electrons, which only the basis holds in. CCSD(T) is a composite estimate of its basis limit in a vacuum, with ωB97M-V's solvation energy added: Hartree–Fock in quadruple zeta, MP2's correlation extrapolated from triple and quadruple zeta (both by PySCF), and Psi4's DLPNO-CCSD(T) less its local MP2 in triple zeta, with its normal cut-offs, but for a tight one on pairs and looser ones on triples. The bases are jun-cc-pV(n+d)Z for H, B to F and Al to Cl, cc-pwCVnZ for the d block, and aug-cc-pwCVnZ less its highest diffuse shell for the heavier p block, with core potentials from Cu on. The d block's outer cores and the heavier p block's d shells are correlated, and other cores are frozen. On 14 small reactions of ours, the local approximation was 0.014 eV (0.6% of their mean size) from canonical CCSD(T) on average, and at most 0.04 eV (3%), and bound every complex a little too weakly.", "charges_and_bond_orders": "Charges, Wiberg's bond orders (both in intrinsic atomic orbitals) and frontier levels are ωB97M-V's in SMD. Atoms are numbered by their lines in that point's own structure, and angles are in degrees.", "free_energies": "A free energy adds to each method's energy the zero-point and thermal terms of a rigid rotor and harmonic oscillator, with Grimme's free-rotor entropy for soft modes, at 1 mol/L. Each state is the lowest arrangement that was found for it, with no symmetry number or entropy of conformers, so values are for one bond. Changes of conformer and of hydrogen bonds, the moves of protons away from an intermediate's centre or within the reactants' and products' complexes, and a metal's uptake of water are all taken to be fast.", "barriers_and_rates": "The barrier is the largest rise in free energy along the path, from the separate reactants, their complex, or any intermediate that is reached before that rise's top. B3LYP-D4, with estimated thermal terms, judges which minima off the path are so reached. But where such a minimum seemed deep enough to raise the barrier, and its way in lay within about 30 kJ/mol of that top, ωB97M-V at 25 °C settles it for all methods. Every method's barrier is along the path that is lowest by ωB97M-V, which needn't be its own lowest. Rates are Eyring's, with no tunnelling or recrossing. The continuum is that of pure water at 25 °C at every temperature, which is a rough stand-in for a hot or concentrated bath, and its own entropy is counted in the energy. Bringing molecules together costs a gas's entropy here, so a barrier from the separate reactants probably grows too fast with temperature, by roughly 15 kJ/mol in 100 K, and these rates give no reliable activation energy."}, "known_errors": "These calculations missed their check against measurements, in every method. On 31 measured rates of molecules in water, ωB97M-V's barriers are 13 kJ/mol (17%) off on average, which is over a hundredfold in rate. It orders 49 of 53 clearly different pairs of molecules' rates rightly, but its differences are about as far off as the measured ones are large. Against 19 etch rates of Si, Ge and their compounds, each taken as one site's barrier, it's 27 kJ/mol (30%) off, and orders only 16 of 21 clear pairs rightly, so it doesn't predict selectivities. Its 22 activation energies are 30 kJ/mol (51%) too low on average. No molecule tested an oxidation, fluoride's attack on Si, or any bond of Si or Ge but Si–O, and nothing tested HfO₂, ZrO₂, a low-k film or any III–V compound but AlN. Water's own path also runs in such a bath, so a barrier above water's doesn't mean that this etchant slows the step. In our own tests, three new searches in place of the one, with an earlier and less thorough way of following them up, moved 102 barriers by 4 kJ/mol (6%) on average, 13 of them by over 10, and by at most 26. Converging and vibrating the structures again in a triple-zeta basis on every atom moved 21 smaller cases' barriers by 1.2 kJ/mol (1.4%) on average, and by at most 4. The forces leave out the grid's response. Adding it, on a finer grid, moved 34 structures' free energies by 0.3 kJ/mol on average (0.4% of a typical barrier), and by at most 3.", "separate_reactants": {"about": "The zero of every level is the cluster alone at 1 mol/L, and the etchant together with its waters at 1 mol/L, each in the continuum.", "cluster": {"centre": "Si2", "centre's_charge": 2.03, "centre's_neighbours": [{"atoms": "Si2–F5", "group": "F, which leaves", "length_ang": 1.612, "bond_order": 0.62, "charge": -0.59, "hydrogen_bonds_accepted": 0}, {"atoms": "Si2–O1", "group": "OH", "length_ang": 1.621, "bond_order": 0.77, "charge": -0.91, "hydrogen_bonds_accepted": 0, "angle_from_the_leaving_atom": 109}, {"atoms": "Si2–O3", "group": "OH", "length_ang": 1.624, "bond_order": 0.77, "charge": -0.92, "hydrogen_bonds_accepted": 0, "angle_from_the_leaving_atom": 107}, {"atoms": "Si2–O4", "group": "OH", "length_ang": 1.617, "bond_order": 0.77, "charge": -0.91, "hydrogen_bonds_accepted": 0, "angle_from_the_leaving_atom": 111}], "highest_filled_eV": -11.903, "lowest_empty_eV": 0.567}, "etchant_with_its_waters": {"molecules": "OH⁻ + 2 H₂O", "highest_filled_eV": -9.597}}, "mechanism": "associative: the centre takes a new group, and the bond breaks afterwards", "lowest_path_found": [{"point": "the reactants' complex", "molecules": "SiH₂O₃F⁻ + 3 H₂O", "free_energy_at_25_C_kJ_per_mol": {"ωB97M-V": -34.0, "PBE0-D3(BJ)": -35.7, "r²SCAN-D4": -36.8, "LC-ωPBE-D3(BJ)": -30.5, "CCSD(T)": -35.4, "ωB97M-V in C-PCM": -41.7}, "energy_without_thermal_terms_by_ωB97M-V_kJ_per_mol": -96.8, "centre": "Si2", "centre's_charge": 1.93, "centre's_neighbours": [{"atoms": "Si2–F5", "group": "F, which leaves", "length_ang": 1.635, "bond_order": 0.58, "charge": -0.61, "hydrogen_bonds_accepted": 0}, {"atoms": "Si2–O1", "group": "O", "length_ang": 1.577, "bond_order": 0.99, "charge": -1.1, "hydrogen_bonds_accepted": 2, "angle_from_the_leaving_atom": 111}, {"atoms": "Si2–O3", "group": "OH", "length_ang": 1.638, "bond_order": 0.74, "charge": -0.96, "hydrogen_bonds_accepted": 0, "angle_from_the_leaving_atom": 102}, {"atoms": "Si2–O4", "group": "OH", "length_ang": 1.658, "bond_order": 0.7, "charge": -0.94, "hydrogen_bonds_accepted": 0, "angle_from_the_leaving_atom": 104}]}, {"point": "saddle 1", "what": "Between the two ends of its descents, Si2–O7 forms and H10 moves from O7 to O3.", "unstable_mode_per_cm": "149i", "that_mode_mostly_changes": ["Si2–O7"], "free_energy_at_25_C_kJ_per_mol": {"ωB97M-V": 15.9, "PBE0-D3(BJ)": 15.9, "r²SCAN-D4": 8.5, "LC-ωPBE-D3(BJ)": 21.4, "CCSD(T)": 18.8, "ωB97M-V in C-PCM": 2.2}, "energy_without_thermal_terms_by_ωB97M-V_kJ_per_mol": -52.7, "centre": "Si2", "centre's_charge": 1.95, "centre's_neighbours": [{"atoms": "Si2–F5", "group": "F, which leaves", "length_ang": 1.641, "bond_order": 0.56, "charge": -0.63, "hydrogen_bonds_accepted": 0}, {"atoms": "Si2–O1", "group": "OH", "length_ang": 1.632, "bond_order": 0.77, "charge": -0.94, "hydrogen_bonds_accepted": 0, "angle_from_the_leaving_atom": 98}, {"atoms": "Si2–O3", "group": "OH", "length_ang": 1.647, "bond_order": 0.73, "charge": -0.92, "hydrogen_bonds_accepted": 0, "angle_from_the_leaving_atom": 97}, {"atoms": "Si2–O4", "group": "OH", "length_ang": 1.632, "bond_order": 0.77, "charge": -0.94, "hydrogen_bonds_accepted": 0, "angle_from_the_leaving_atom": 98}, {"atoms": "Si2–O7", "group": "OH", "length_ang": 2.509, "bond_order": 0.17, "charge": -0.92, "hydrogen_bonds_accepted": 2, "angle_from_the_leaving_atom": 177}]}, {"point": "intermediate 1", "what": "an adduct", "molecules": "SiH₄O₄F⁻ + 2 H₂O", "free_energy_at_25_C_kJ_per_mol": {"ωB97M-V": -34.1, "PBE0-D3(BJ)": -27.0, "r²SCAN-D4": -30.9, "LC-ωPBE-D3(BJ)": -29.8, "CCSD(T)": -33.0, "ωB97M-V in C-PCM": -42.0}, "energy_without_thermal_terms_by_ωB97M-V_kJ_per_mol": -110.8, "centre": "Si2", "centre's_charge": 1.91, "centre's_neighbours": [{"atoms": "Si2–F5", "group": "F, which leaves", "length_ang": 1.771, "bond_order": 0.46, "charge": -0.67, "hydrogen_bonds_accepted": 0}, {"atoms": "Si2–O1", "group": "OH", "length_ang": 1.685, "bond_order": 0.69, "charge": -0.93, "hydrogen_bonds_accepted": 0, "angle_from_the_leaving_atom": 89}, {"atoms": "Si2–O3", "group": "OH", "length_ang": 1.696, "bond_order": 0.65, "charge": -0.9, "hydrogen_bonds_accepted": 1, "angle_from_the_leaving_atom": 89}, {"atoms": "Si2–O4", "group": "OH", "length_ang": 1.682, "bond_order": 0.69, "charge": -0.93, "hydrogen_bonds_accepted": 0, "angle_from_the_leaving_atom": 89}, {"atoms": "Si2–O6", "group": "OH", "length_ang": 1.743, "bond_order": 0.56, "charge": -0.91, "hydrogen_bonds_accepted": 1, "angle_from_the_leaving_atom": 178}]}, {"point": "saddle 2", "what": "Between the two ends of its descents, Si2–F5 breaks.", "unstable_mode_per_cm": "156i", "that_mode_mostly_changes": ["Si2–F5"], "free_energy_at_25_C_kJ_per_mol": {"ωB97M-V": -28.9, "PBE0-D3(BJ)": -20.1, "r²SCAN-D4": -25.6, "LC-ωPBE-D3(BJ)": -23.9, "CCSD(T)": -25.1, "ωB97M-V in C-PCM": -32.0}, "energy_without_thermal_terms_by_ωB97M-V_kJ_per_mol": -93.3, "centre": "Si2", "centre's_charge": 1.9, "centre's_neighbours": [{"atoms": "Si2–F5", "group": "F, which leaves", "length_ang": 2.132, "bond_order": 0.24, "charge": -0.66, "hydrogen_bonds_accepted": 2}, {"atoms": "Si2–O1", "group": "OH", "length_ang": 1.656, "bond_order": 0.73, "charge": -0.93, "hydrogen_bonds_accepted": 0, "angle_from_the_leaving_atom": 85}, {"atoms": "Si2–O3", "group": "OH", "length_ang": 1.686, "bond_order": 0.65, "charge": -0.95, "hydrogen_bonds_accepted": 0, "angle_from_the_leaving_atom": 176}, {"atoms": "Si2–O4", "group": "OH", "length_ang": 1.66, "bond_order": 0.71, "charge": -0.93, "hydrogen_bonds_accepted": 0, "angle_from_the_leaving_atom": 82}, {"atoms": "Si2–O6", "group": "OH", "length_ang": 1.664, "bond_order": 0.71, "charge": -0.93, "hydrogen_bonds_accepted": 0, "angle_from_the_leaving_atom": 82}], "other_imaginary_modes_counted_as_real_per_cm": ["8i"]}, {"point": "the products' complex", "molecules": "SiH₄O₄ + F⁻ + 2 H₂O", "free_energy_at_25_C_kJ_per_mol": {"ωB97M-V": -48.9, "PBE0-D3(BJ)": -51.3, "r²SCAN-D4": -53.1, "LC-ωPBE-D3(BJ)": -48.1, "CCSD(T)": -45.3, "ωB97M-V in C-PCM": -60.3}, "energy_without_thermal_terms_by_ωB97M-V_kJ_per_mol": -120.5, "centre": "Si2", "centre's_charge": 1.94, "centre's_neighbours": [{"atoms": "Si2–F5", "group": "F, which leaves", "length_ang": 3.464, "bond_order": 0, "charge": -0.7, "hydrogen_bonds_accepted": 3}, {"atoms": "Si2–O1", "group": "OH", "length_ang": 1.639, "bond_order": 0.74, "charge": -0.92, "hydrogen_bonds_accepted": 0}, {"atoms": "Si2–O3", "group": "OH", "length_ang": 1.637, "bond_order": 0.75, "charge": -0.95, "hydrogen_bonds_accepted": 0}, {"atoms": "Si2–O4", "group": "OH", "length_ang": 1.635, "bond_order": 0.76, "charge": -0.97, "hydrogen_bonds_accepted": 0}, {"atoms": "Si2–O6", "group": "OH", "length_ang": 1.64, "bond_order": 0.75, "charge": -0.95, "hydrogen_bonds_accepted": 0}]}], "barrier": {"at_25_C_kJ_per_mol": {"ωB97M-V": 50.0, "PBE0-D3(BJ)": 51.6, "r²SCAN-D4": 45.3, "LC-ωPBE-D3(BJ)": 51.8, "CCSD(T)": 54.2, "ωB97M-V in C-PCM": 43.9}, "range_over_the_methods_kJ_per_mol": 10.3, "that_range_as_percent_of_ωB97M-V's_barrier": 21, "by_ωB97M-V_it_runs": "from the reactants' complex to saddle 1", "its_parts_by_ωB97M-V_kJ_per_mol": {"energy_in_a_vacuum": 31.0, "the_continuum": 13.1, "zero_point_energy": -1.6, "thermal_enthalpy": -5.5, "minus_T_times_entropy": 13.0}, "the_same_rise_by_the_structures'_B3LYP-D4_kJ_per_mol": 58.3}, "rates": [{"celsius": 25, "barrier_by_ωB97M-V_kJ_per_mol": 50.0, "log10_of_the_rate_per_second_with_1_mol_per_L_of_etchant": {"ωB97M-V": 4.0, "PBE0-D3(BJ)": 3.8, "r²SCAN-D4": 4.9, "LC-ωPBE-D3(BJ)": 3.7, "CCSD(T)": 3.3, "ωB97M-V in C-PCM": 5.1}, "log10_of_the_dilute_rate_constant_from_the_separate_reactants_by_ωB97M-V_L_per_mol_s": 10.0}, {"celsius": 80, "barrier_by_ωB97M-V_kJ_per_mol": 51.7, "log10_of_the_rate_per_second_with_1_mol_per_L_of_etchant": {"ωB97M-V": 5.2, "PBE0-D3(BJ)": 5.0, "r²SCAN-D4": 5.9, "LC-ωPBE-D3(BJ)": 4.9, "CCSD(T)": 4.6, "ωB97M-V in C-PCM": 6.1}}], "net_reaction": {"about": "That bond's reaction with the neutral reagent, between separate molecules in the continuum with no explicit water, each at 1 mol/L but for water, which is pure. Against eight measured equilibria, ωB97M-V's net reactions are 28 kJ/mol (109%) too favourable for the four in which HF replaces a borate's OH, and 6 (47%) off on average for the rest. Against the NBS tables (Wagman et al., J. Phys. Chem. Ref. Data 11, Suppl. 2, 1982), ωB97M-V in SMD hydrates a lone HF 14 kJ/mol (43%) too weakly, and a water 4 kJ/mol (16%) too strongly, which by itself makes the side with HF too high.", "smiles": "O + O[Si](O)(O)F >> F + O[Si](O)(O)O", "free_energy_at_25_C_kJ_per_mol": {"ωB97M-V": 34.2, "PBE0-D3(BJ)": 32.8, "r²SCAN-D4": 36.2, "LC-ωPBE-D3(BJ)": 33.0, "CCSD(T)": 35.1, "ωB97M-V in C-PCM": 31.8}, "energy_without_thermal_terms_by_ωB97M-V_kJ_per_mol": 40.0}, "starts_in_the_search": 10425, "series": ["Si–F, with OH or F on the centre, in which what changes is the number of F groups on the centre", "Si–F, with OH or OSiH₃ on the centre, in which what changes is the number of OSiH₃ groups on the centre", "Si(OH)₃–F with each etchant"], "structures_ang": {"the separate cluster": ["O -1.087 -1.129 0.441", "Si -0.142 0.113 -0.001", "O 1.451 -0.195 -0.054", "O -0.678 0.520 -1.471", "F -0.366 1.325 1.038", "H -0.945 -1.585 1.284", "H 1.980 -0.239 0.757", "H -0.212 1.190 -1.994"], "the reactants' complex": ["O -0.528 0.431 0.804", "Si 0.398 1.438 0.021", "O 1.925 0.951 -0.316", "O -0.239 1.981 -1.409", "F 0.661 2.798 0.890", "O 0.047 -2.125 0.833", "O 2.186 -1.709 -0.788", "O -3.098 0.306 0.147", "H -0.186 -1.143 0.868", "H 2.053 -0.007 -0.543", "H 1.419 -1.983 -0.218", "H 0.311 -2.360 1.735", "H -1.204 2.059 -1.448", "H 1.939 -1.969 -1.688", "H -2.134 0.371 0.411", "H -3.550 0.959 0.701"], "saddle 1": ["O -0.558 -1.933 0.229", "Si -0.795 -0.977 -1.073", "O 0.339 -0.979 -2.268", "O -1.718 0.356 -0.883", "F -1.894 -1.916 -1.848", "O -0.462 2.544 0.182", "O 0.955 0.452 0.017", "O 1.137 -0.935 2.132", "H 0.027 -1.630 0.965", "H 1.123 -0.453 -2.054", "H -1.337 1.175 -0.484", "H -0.683 2.695 1.113", "H 1.151 -0.274 1.340", "H 1.822 0.578 -0.395", "H 0.666 -0.479 2.846", "H 0.227 1.776 0.180"], "intermediate 1": ["O -2.297 0.201 1.437", "Si -0.682 0.203 0.956", "O 0.110 -1.293 0.844", "O 0.157 1.630 0.662", "F -0.196 0.292 2.656", "O -1.123 0.164 -0.730", "O 0.726 0.563 -2.631", "O 2.058 -1.457 -1.158", "H -2.401 0.195 2.400", "H 0.481 -1.583 1.690", "H -1.667 -0.597 -0.971", "H 0.588 1.975 1.456", "H 0.021 0.466 -1.931", "H 1.101 1.445 -2.487", "H 1.395 -1.450 -0.432", "H 1.730 -0.755 -1.760"], "saddle 2": ["O 0.033 1.152 1.602", "Si -0.792 0.983 0.177", "O -1.866 2.271 0.348", "O -1.987 -0.163 0.069", "F 0.450 -0.724 -0.127", "O -0.019 1.501 -1.203", "O 2.106 -0.875 1.871", "O 0.301 -2.021 -2.438", "H 0.756 0.523 1.789", "H -1.452 3.138 0.450", "H -1.630 -1.056 -0.040", "H 0.684 0.899 -1.488", "H 1.557 -1.012 1.059", "H 1.829 -1.573 2.483", "H 0.353 -1.535 -1.579", "H -0.322 -1.506 -2.971"], "the products' complex": ["O 2.621 -1.367 -1.127", "Si 1.291 -0.589 -0.570", "O 1.781 0.967 -0.428", "O 0.835 -1.204 0.875", "F -1.207 0.085 1.733", "O 0.090 -0.765 -1.673", "O -2.341 -0.336 -0.554", "O 0.023 2.295 1.160", "H 2.517 -2.275 -1.446", "H 1.190 1.546 0.121", "H 0.034 -0.763 1.292", "H -0.839 -0.647 -1.340", "H -2.889 -1.133 -0.500", "H -2.003 -0.182 0.374", "H -0.579 2.867 0.661", "H -0.524 1.500 1.423"]}, "run_times": ["search by a learned potential (OrbMol-v2) plus a model of solvation, 2 runs (8 to 16 atoms): 162 to 1,072 s each on 16 vCPUs (AMD EPYC).", "convergence of saddles, with the descents to their ends, by B3LYP-D4 in C-PCM water, in PySCF, 4 runs (16 atoms): 397 to 616 s each on 4 vCPUs (AMD EPYC).", "relaxation of the lowest candidates by B3LYP-D4 in C-PCM water, in PySCF, 8 runs (2 to 16 atoms): 12 to 271 s each on 4 vCPUs (AMD EPYC).", "vibrations by B3LYP-D4 in C-PCM water, in PySCF, 5 runs (16 atoms): 141 to 189 s each on 16 vCPUs (AMD EPYC, Intel Xeon).", "def2-TZVPD single points in PySCF, in four functionals in SMD water, and in ωB97M-V also in C-PCM and a vacuum, 12 runs (2 to 16 atoms): 11 to 381 s each on 4 vCPUs (AMD EPYC, Intel Xeon).", "search by a learned potential (OrbMol-v2) plus a model of solvation, 4 runs (2 to 9 atoms): 10 to 208 s each on 4 vCPUs (AMD EPYC).", "vibrations by B3LYP-D4 in C-PCM water, in PySCF, 5 runs (2 to 9 atoms): 7 to 67 s each on 4 vCPUs (AMD EPYC)."]}